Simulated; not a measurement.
{"step": "Si3H8* → SiH3SiH2* + SiH3*", "covered_by": "CH3*, 12 in the cell, or 7.9 a nm²", "face": "TaSi₂(10-12)", "about": "Part of a network of reactions for the thermal atomic layer deposition of TaSi2 on itself. The slab was cut from the crystal at rev-vdW-DF2's lattice (a = 4.800, c = 6.586 Å), and is 7.6 Å thick, with its lowest 52% of atoms held and Si outermost. In rev-vdW-DF2 it had the lowest surface energy of 24 endings of 6 low-index faces that aren't polar, each in its smallest cell, at chemical potentials midway between those of the film's equilibria with its two neighbouring solids. In rev-vdW-DF2's tests of this slab with Cl, CO and an adatom, a finer k-mesh than the energies' moved an energy of adsorption by up to 0.009 eV (0.6%), a wider cell (where the site was the same) by 0.01 eV (0.7%), and more held layers by 0.06 eV (3.8%), where the percentages are of those energies' mean size.", "method": "Plane-wave PAW DFT in our DFT code. rev-vdW-DF2 made the structures and vibrations, from starts that learned potentials proposed, and r²SCAN+rVV10, optB88-vdW and RPBE are single points on those structures. optB88-vdW is close kin to rev-vdW-DF2, so their agreement shows little. RPBE has no dispersion, so it binds large fragments too weakly, to the slab and to each other. A star marks what is adsorbed. Energies are electronic, with no zero-point energy unless they say so. PET-MAD ran with D3 dispersion. The slab is Ta27Si60, with its lowest 45 atoms held, in a cell of 1.53 nm² by 27.5 Å, with a dipole correction. Its k-mesh is 2×2 shifted for structures and 3×3 shifted for energies, which are extrapolated from a Gaussian smearing of 0.2 eV. Each energy had a search for lower electronic states. rev-vdW-DF2's also tested for a magnet, and the other methods have spin only where it found one. In a bond or a structure the slab's atoms are marked (s) and the layer's (l), and z is from the slab's highest atom under the layer alone. Atoms count as bonded within 1.22 times the sum of their covalent radii plus 0.1 Å, and hollows of different stacking aren't told apart. Wavenumbers are with the slab held still, so by the reduced mass the stretch of a bond to one of its atoms is too low, by up to about half where that atom is much the lighter. The layer is held still too, so the stretch of a heavy atom's bond to one of its light atoms can be several times too low. The layer's copies are spectators, and whatever the equation names is added to them. Every structure has that same count, which stay whole on the slab but are arranged anew, and its energy is taken against the layer alone, as its own search arranged it, which needn't be the lowest way. What is added can squeeze the spectators into the rest of a small cell, which can cost more than on a wide face at this coverage. Only a metal atom that is added, bare or in a complex, may bond to spectators, and not if one of its ligands is their like. Any other bond to one counts as another species, and so as another step. Whether such a layer would form, or last at a process's temperature, isn't tested here. Each reactant and product is at its lowest found, in a cell of its own with the whole layer. But Si3H8* was sought by landing the free molecule, so a lower form may lie behind a barrier. A path may pass through such a form, and the values still count from the given one.", "the_layer_alone_in_rev-vdW-DF2": {"copies_by_their_bonds": {"C to 1 Si": 7, "C to 1 Si and 1 Ta; H to 1 Ta": 3, "C to 1 Ta": 2}, "it_rebuilds_the_face": "It moves atoms of the slab by up to about 1.1 Å."}, "search": "The learned potential PET-MAD began 36 scans and 80 guesses with the bonds half made, tried tops in 144 further arrangements of the spectators, and refined the lowest. DFT tried 4 of its lowest paths, and a lower one may exist. Moves between sites, of the spectators too, are taken to be faster than the step.", "known_errors": ["Against 15 barriers of small molecules on Ru, Rh, Ir and NiAl, derived from measurements (three are those of functionals that match molecular beams, one of them RPBE), the mean absolute error was 0.41 eV (46% of the mean size) in rev-vdW-DF2, 0.50 (55%) in r²SCAN+rVV10, 0.35 (39%) in optB88-vdW and 0.16 (18%) in RPBE. On average rev-vdW-DF2 put the 7 from the gas 0.56 eV (77%) too low, the 5 splittings on the surface 0.29 eV (31%) too low and the 3 recombinations 0.28 eV (22%) too high. In rev-vdW-DF2, 29 differences between them of over 0.2 eV (0.87 on average) were 58% off, and 86% had the right sign. So rev-vdW-DF2 missed our pass mark (0.2 eV and 25%, with differences under 50% off and 85% right in sign). RPBE met it. Trends between faces are barely tested. No measured case had a halogen, a precursor or a large ligand, or was on Mo or a silicide.", "That check is of clean faces. Among spectators only two values were checked, water's binding among O on Ru and CO's barrier to burning among O on Rh (with 0.44 of a layer, against the measured 0.5), and the mean absolute error was 0.18 eV (20% of the mean size) in rev-vdW-DF2, 0.33 (37%) in r²SCAN+rVV10, 0.18 (21%) in optB88-vdW and 0.27 (30%) in RPBE. These are too few for a pass.", "A lower arrangement may exist. A fragment that is no step's reactant has seldom had such a start.", "Of 161 random states and tops on covered faces, a search twice as long from another seed found one lower by over 0.1 eV for 29 (18%), by 1.12 eV at most, and only a higher one for 25. It found one for 1 of the 2 that had none.", "In 14 random cases with no spin in the narrower cells, VASP's r²SCAN+rVV10 gave the saddles' heights over their two ends within 0.008 eV of this program's on average (1.0% of their mean size), and 0.04 eV at worst."], "outcome": "The top is a saddle that was converged on DFT's forces, with a negative curvature along its mode. DFT relaxations from its two sides gave the structures before and after it. Those could stop at 0.05 eV/Å, so either may be a shelf and no true minimum.", "top_above_the_reactants_eV": {"covered": {"r²SCAN+rVV10": 1.1, "optB88-vdW": 1.31, "RPBE": 2.27}}, "top_above_the_free_molecule_eV": {"covered": {"r²SCAN+rVV10": 0.71, "optB88-vdW": 0.76, "RPBE": 2.52, "signs": "agree"}}, "top_above_the_products_eV": {"covered": {"r²SCAN+rVV10": 2.28, "optB88-vdW": 1.92, "RPBE": 1.74}}, "reaction_energy_eV": {"covered": {"rev-vdW-DF2": -1.06, "r²SCAN+rVV10": -1.18, "optB88-vdW": -0.61, "RPBE": 0.53, "range": "1.71 eV, 202% of their mean size (0.57 eV without RPBE)", "signs": "differ, but only by RPBE's"}, "clean": {"rev-vdW-DF2": -1.3, "r²SCAN+rVV10": -1.5, "optB88-vdW": -1.01, "RPBE": -0.95}}, "rates": {"about": "By transition-state theory, at kT/h over the highest in free energy of the top and the two sides, with no tunnelling, diffusion or count of equivalent paths. Where two fragments meet, a constant is per site, and is to be multiplied by both coverages. The adsorbate's atoms vibrate harmonically on a rigid slab, with imaginary modes and those under 50 cm⁻¹ raised to that, which understates the entropy of what is loosely bound. They leave out the layer's own vibrations and the entropy of its arrangements.", "°C": [200, 300, 400], "forward": {"rev-vdW-DF2_zero_point_change_to_the_top_eV": -0.04, "rev-vdW-DF2_prefactor_over_the_top_at_300_°C_per_s": "1.5e+10", "log10_rate_constant_per_s": {"rev-vdW-DF2": [-0.5, 1.3, 2.6], "r²SCAN+rVV10": [-1.1, 0.8, 2.2], "optB88-vdW": [-3.3, -1.0, 0.6], "RPBE": [-13.5, -9.4, -6.6], "range": [13.0, 10.7, 9.2], "range_without_RPBE": [2.8, 2.3, 2.0]}}, "backward": {"rev-vdW-DF2_zero_point_change_to_the_top_eV": -0.05, "rev-vdW-DF2_prefactor_over_the_top_at_300_°C_per_s": "2.2e+13", "log10_rate_constant_per_s": {"rev-vdW-DF2": [-8.6, -4.7, -2.0], "r²SCAN+rVV10": [-10.4, -6.2, -3.2], "optB88-vdW": [-6.6, -3.0, -0.5], "RPBE": [-4.7, -1.5, 0.8], "range": [5.7, 4.7, 4.0], "range_without_RPBE": [3.8, 3.2, 2.7]}}, "from_the_gas": {"about": "Of an ideal gas that is trapped at every collision, and then either leaves or takes this step, on 15 sites a nm². It assumes a free way to where the path begins, which may be a ready hole in the layer, so the real chance may be orders of magnitude lower.", "collisions_per_site_and_s_at_10_Pa": [8400.0, 7600.0, 7000.0], "log10_chance_per_collision_if_the_way_in_is_free": {"rev-vdW-DF2": [-13.4, -12.1, -11.1], "r²SCAN+rVV10": [-14.0, -12.6, -11.6], "optB88-vdW": [-14.5, -13.0, -11.9], "RPBE": [-33.3, -28.6, -25.2], "range": [19.9, 16.5, 14.1], "range_without_RPBE": [1.1, 0.9, 0.8]}}}, "in_rev-vdW-DF2": {"apart": {"Si3H8*": "it lies clear of the slab", "SiH3SiH2*": "Si to 1 Si and 2 Ta; H to 1 Ta", "SiH3*": "Si to 1 Si and 2 Ta; H to 1 Ta"}, "along_the_path": {"before": {"eV_against_the_top_on_the_structures_mesh": -0.36, "parting_Si1–Si5_Å": 2.38, "bonded": "Si to 1 Si and 2 Ta; H to 1 Ta (×2)"}, "top": {"eV_against_the_top_on_the_structures_mesh": 0.0, "parting_Si1–Si5_Å": 2.66, "bonded": "Si to 1 Si and 2 Ta; H to 1 Ta (×2); Si to 1 Si"}, "after": {"eV_against_the_top_on_the_structures_mesh": -0.31, "parting_Si1–Si5_Å": 3.61, "bonded": "Si to 3 Si and 2 Ta; H to 1 Ta (×2); Si to 1 Si"}}, "at_the_top": {"bonds_to_the_slab_Å": {"Si1–Si(s)": [2.41], "Si1–Ta(s)": [2.5, 2.67], "H2–Ta(s)": [1.86], "Si5–Si(s)": [2.69]}, "own_bonds_Å": {"Si1–H2": 1.81, "Si1–H3": 1.67, "Si1–H4": 1.5, "Si1–Si5": 2.66, "Si5–H6": 1.5, "Si5–H7": 1.5, "Si5–Si8": 2.36, "Si8–H9": 1.49, "Si8–H10": 1.49, "Si8–H11": 1.5}, "bader_charge_e": -0.59, "bader_charges_e": {"Si1": 1.17, "Si5": 1.16, "Si8": 1.91}, "work_function_eV": {"the_layer_alone": 3.86, "with_it": 4.01}, "wavenumbers_cm-1": "115i 63 88 116 162 171 186 217 315 358 410 455 468 486 527 604 666 681 692 769 839 890 915 920 1303 1502 1600 2074 2083 2096 2133 2149 2157", "to_the_nearest_spectators_Å": ["H7–H(l) 2.04", "H6–H(l) 2.24", "Si5–H(l) 2.63"]}}, "notes": ["Si3H8* is bound differently on the clean face (Si to 1 Si and 2 Ta; H to 1 Ta (×2)), so the two faces' values are of unlike states.", "On the clean face, the Si–Si distance is already 3.20 Å in the minimum before the saddle, which is past what counts as a bond. ", "Past the top further bonds part, to give SiH3SiH2* + SiH2* + H*, so the path doesn't end at the equation's products.", "Where a top lies below the reactants or the products, the barrier is only the rise to the higher of those.", "In RPBE the reactant lies above the free molecule at this structure, so barriers and rates from that state mean little there."], "doubts": ["The barrier to getting through the layer from the gas has no estimate here, and may be what limits this step.", "Some of these results are doubtful; see the notes after them."], "notes_on_the_results": {"doubts": ["In rev-vdW-DF2 3 of 6 starts of Si3H8* didn't stay as they were. The lowest of those became SiH3SiH2SiH2* + H*, 0.28 eV below the given state, which may be short-lived.", "On PET-MAD 24 of 112 starts of Si3H8* broke up, so it may split where it reaches the slab, as most of those starts put it in a ready hole in the layer. Its state is only the lowest that stayed whole.", "In rev-vdW-DF2 3 of 4 starts of Si3H8* on the clean face didn't stay as they were. The lowest of those became SiH3SiH2* + SiH2* + H*, 0.81 eV below the given state, which may be short-lived.", "On PET-MAD 12 of 48 starts of Si3H8* on the clean face broke up, so it may split as it lands. Its state is only the lowest that stayed whole.", "SiH3SiH2*, with the layer, moves an atom of the slab by about 1.68 Å, so it doesn't simply lie on the face as that was cut.", "In rev-vdW-DF2 1 of 5 starts of SiH3SiH2* didn't stay as they were. The lowest of those became SiHSiH* + 3 H*, 0.53 eV below the given state, which may be short-lived.", "SiH3*, with the layer, moves an atom of the slab by about 1.74 Å, so it doesn't simply lie on the face as that was cut.", "The top, with the layer, moves an atom of the slab by about 1.8 Å, so it doesn't simply lie on the face as that was cut."]}, "run_times": ["a search for a fragment's layers with the learned potential PET-MAD (167 atoms): 6,184 s on 16 vCPUs (AMD EPYC).", "anneals by molecular dynamics, and relaxations with a learned potential, and not DFT (135 atoms): 141 s on one shared H100.", "relaxations with a learned potential, and not DFT (135 atoms): 2 s on one shared H100.", "rev-vdW-DF2 relaxation of a slab in our DFT code, 5 runs (135 atoms): 178 to 1,587 s each on 16 vCPUs (AMD EPYC, Intel Xeon).", "rev-vdW-DF2 single point on a slab in our DFT code, with a search for lower electronic states, 4 runs (135 to 146 atoms): 101 to 1,307 s each on 16 vCPUs (AMD EPYC, Intel Xeon).", "a search for a fragment's poses with the learned potential PET-MAD (98 atoms): 548 s on 16 vCPUs (AMD EPYC).", "a search for a step's saddles with the learned potential PET-MAD, 2 runs (98 to 146 atoms): 1,046 to 6,673 s each on 16 vCPUs (AMD EPYC).", "a search for a fragment's poses among spectators with the learned potential PET-MAD (146 atoms): 3,167 s on 16 vCPUs (Intel Xeon).", "rev-vdW-DF2 search for a saddle and its ends in our DFT code, with the learned potential PET-MAD choosing the steps (146 atoms): 6,616 s on 16 vCPUs (Intel Xeon).", "r²SCAN+rVV10 single point on a slab in our DFT code, with a search for lower electronic states, 2 runs (135 to 146 atoms): 793 to 877 s each on 16 vCPUs (Intel Xeon).", "optB88-vdW single point on a slab in our DFT code, with a search for lower electronic states, 2 runs (135 to 146 atoms): 169 to 332 s each on 16 vCPUs (Intel Xeon).", "RPBE single point on a slab in our DFT code, with a search for lower electronic states, 2 runs (135 to 146 atoms): 111 to 150 s each on 16 vCPUs (Intel Xeon).", "rev-vdW-DF2 force constants of an adsorbate by finite differences in our DFT code, 2 runs (146 atoms): 900 to 1,209 s each on 16 vCPUs (Intel Xeon)."]}